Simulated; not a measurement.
{"formula": "BaSn3O4", "space_group": "P-62c", "property": "surface energy and band edges", "of": {"face": "(1 1 -2 0)", "terminations": ["Sn, with Sn at 0.15 Å and 2 O at 0.48 Å beneath it as cut", "BaO, with Sn at 0.09 Å beneath it as cut"]}, "method": {"name": "r²SCAN on a slab, with HSE06 for the band edges that are marked so", "program": "dft", "known_error": "In our tests on ten faces, ionisation energies were on average 0.4 eV off in HSE06 and 0.8 in r²SCAN, and up to 1.1 and 1.7 too low (MgO), and seven faces' affinities 0.3 and 0.4 eV off on average, and up to 0.9 and 1.2; the surface energy is untested."}, "notes": ["The band edges are the crystal's own, and leave out the face's states in the gap, which either side may hold.", "The cut breaks 4.9 Ba–O (2.84 Å) and 2.5 Sn–O (2.14 Å) bonds per nm², for the two new faces together.", "The slab's two sides differ, so its energy and stress are their means, and any pair of numbers is in the order of the terminations.", "The slab is bare and stoichiometric. A learned potential (PET-OMat) chose its cut and starting positions, from which r²SCAN relaxed it, with its middle held. A reconstruction may have been missed.", "The values leave out spin–orbit coupling.", "The remaining notes are on the crystal's structure and ground state.", "The gap in r²SCAN is typically 20 to 30% too narrow, by our tests."], "values": {"mean_surface_energy_J_per_m2": 0.45, "ionisation_energy_eV": [5.25, 4.0], "electron_affinity_eV": [3.07, 1.82], "ionisation_energy_hse06_eV": [5.46, 4.26], "electron_affinity_hse06_eV": [2.9, 1.69], "empty_surface_states_below_conduction_bottom_eV": 0.49, "mean_tensile_surface_stress_averaged_over_directions_N_per_m": -0.1, "outer_atoms_move_out_from_slab_middle_A": [{"Sn": -0.5}, {"Ba": -0.21, "O": -0.01}]}, "structure": {"cell": {"a": 7.706, "c": 6.069}, "sites": [["Ba", "2c", "1/3", "2/3", 0.25], ["Sn", "6h", 0.3464, 0.162, 0.25], ["O", "2d", "2/3", "1/3", 0.25], ["O", "6g", 0.3832, 0, 0]], "relaxed_in": "r²SCAN", "starting_structure": "a calculated one, made by putting other elements into a structure from the Materials Project or the Crystallography Open Database and relaxing it with the learned potential PET-OMat", "slab": {"atoms": 80, "thickness_A": 19.3, "surface_cell": {"a": 6.07, "b": 13.35, "gamma": 90.0}}}, "ground_state": {"method": "r²SCAN", "program": "dft", "energy_above_hull_meV_per_atom": 33, "magnetic_order": "none"}, "notes_on_the_results": {"notes": ["Another cut of this face gives 0.46 J/m², as the mean of its two sides."]}, "run_times": {"this_property": ["The learned potential PET-OMat, first guess at the structure, which DFT may not use (16 atoms): 9 s on 4 vCPUs (Intel Xeon).", "The learned potential PET-OMat, screening and relaxations of candidate slabs, 3 runs (at most 128 atoms): from 1.7 min (1 face) to 4.4 min (12 faces) on 16 vCPUs, summing to 8.8 min.", "r²SCAN single point, 13 runs: from 12 s (16 atoms, 56 k-points) to 9.4 min (80 atoms, 4 k-points, cell with vacuum) on 4 vCPUs, summing to 32 min.", "r²SCAN single point, 8 runs (cell with vacuum): from 27 s (48 atoms, 8 k-points) to 1.7 min (112 atoms, 4 k-points) on 16 vCPUs (AMD EPYC), summing to 7.5 min.", "r²SCAN relaxation in a fixed cell, 3 runs (cell with vacuum): from 87 s (48 atoms, 9 k-points, 6 steps) to 6.8 min (80 atoms, 3 k-points, 8 steps) on 4 vCPUs (Intel Xeon), summing to 10 min.", "r²SCAN relaxation in a fixed cell, 6 runs (cell with vacuum): from 41 s (48 atoms, 6 k-points, 8 steps) to 2.9 min (112 atoms, 3 k-points, 6 steps) on 16 vCPUs (AMD EPYC), summing to 9.8 min.", "r²SCAN relaxation in a fixed cell (80 atoms, 3 k-points, cell with vacuum, 7 steps): 6 s on one H100 GPU.", "r²SCAN single point with band energies, 2 runs: 5 s (16 atoms, 36 k-points, bands at 1 k-point) and 4.5 min (48 atoms, 12 k-points, bands at 16 k-points, cell with vacuum) on 4 vCPUs.", "r²SCAN single point with band energies, 2 runs (112 atoms, 4 k-points, bands at 10 k-points, cell with vacuum): 3.3 to 3.6 min each on 16 vCPUs (AMD EPYC).", "HSE06 single point (16 atoms, 36 k-points): 22 s on 16 vCPUs (AMD EPYC).", "HSE06 single point (32 atoms, 4 k-points, cell with vacuum): 9.5 min on 16 vCPUs (AMD EPYC).", "r²SCAN single point with band energies, 2 runs (80 atoms, 8 k-points, bands at 14 k-points, cell with vacuum): 1.7 to 2.6 min each on 16 vCPUs (AMD EPYC).", "r²SCAN single point, 2 runs (48 atoms, 2 k-points, cell with vacuum): 30 to 36 s each on 4 vCPUs (AMD EPYC).", "HSE06 single point, 4 runs (2 k-points, cell with vacuum): from 39 s (48 atoms) to 2.6 min (80 atoms) on 16 vCPUs (AMD EPYC), summing to 6.2 min.", "Together these used 17 vCPU-hours and 6 s of an H100.", "These runs were for 5 cuts of its faces together."]}}